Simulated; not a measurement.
{"formula": "Y2Ni3RuSi4", "space_group": "P-4m2", "property": "electric field gradients and quadrupole couplings", "method": {"name": "r²SCAN", "program": "dft", "known_error": "In our tests on 74 crystals, 83 quadrupole couplings of various elements lay typically 10% from the measured ones, and within 25% four times in five, though small ones can be far off."}, "caution": "Some of these results are doubtful; see the notes after them.", "values": {"sites": null}, "structure": {"cell": {"a": 3.95, "c": 9.63}, "sites": [["Y", "2g", 0, 0.5, 0.2589], ["Ni", "1a", 0, 0, 0], ["Ni", "2g", 0, 0.5, 0.6243], ["Ru", "1b", 0.5, 0.5, 0], ["Si", "1c", 0.5, 0.5, 0.5], ["Si", "1d", 0, 0, 0.5], ["Si", "2g", 0, 0.5, 0.8662]], "relaxed_in": "r²SCAN", "starting_structure": "a calculated one from the Alexandria database"}, "ground_state": {"method": "r²SCAN", "program": "dft", "energy_above_hull_meV_per_atom": 0, "magnetic_order": "none"}, "notes_on_the_results": {"notes": ["The gradients are for atoms at rest. Vzz is the tensor's principal value of largest size, in 10²¹ V/m², and η its asymmetry. C_Q is the size of eQVzz/h, for ⁶¹Ni, which has spin 3/2 and Q = +162 mb (Stone, IAEA, INDC(NDS)-0833, 2021). A site's number counts its element's sites in the structure's order. None is given as a value, since a gradient at Ni didn't settle.", "At Ni1, Vzz = −0.27 along c and η = 0, so ⁶¹Ni has C_Q = 1.04 MHz and its NQR line at 0.522 MHz. A coarser mesh of k-points changes it by 11%.", "The gradient at Ni2 didn't settle, since its Vzz of about +0.15 changes by 0.07 on a coarser mesh of k-points.", "By Löwdin's projections, Ni1's d orbitals hold 8.84 electrons, and dxy + dx²−y² − (dxz + dyz)/2 − dz² is −0.12, with z along the axis of Vzz. These counts move charge from anions to cations, so they compare only between sites with like neighbours, and to about 0.03 electron. A positive imbalance makes Vzz more positive, but uneven p orbitals, which aren't counted, often outweigh it.", "Vzz at other sites: Y +1.71, Ru −0.88, Si1 −3.57, Si2 −3.37, Si3 +1.79.", "At another element's site that isn't called unsure, a coarser mesh of k-points may change the gradient by up to a quarter, or by 0.04 × 10²¹ V/m² where it is small."]}, "run_times": {"this_property": ["r²SCAN single point with electric field gradients (10 atoms, 2,700 k-points): 32 s on 16 vCPUs (AMD EPYC).", "r²SCAN single point with electric field gradients (10 atoms, 1,280 k-points): 50 s on 4 vCPUs (AMD EPYC).", "r²SCAN single point (10 atoms, 588 k-points): 46 s on 4 vCPUs (AMD EPYC).", "Together these used 15 vCPU-minutes."]}}